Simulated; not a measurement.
{"formula": "BaMgInSn2", "space_group": "I-4m2", "property": "plasma frequency and Fermi velocity", "method": {"name": "r²SCAN", "program": "The DFT code and BoltzTraP2 26.3.1", "known_error": "In our tests on 28 metals, its plasma frequencies missed the measured ones by 13% in the median and were mostly too high, most of all in the magnets Fe and FeSn, at 1.7 and 2.6 times the measured."}, "notes": ["BoltzTraP2 interpolated the bands from 338 irreducible k-points. The sums over the Fermi surface are at 300 K, without spin–orbit coupling. The plasma frequency is Drude's, unscreened. All electrons are taken to have one mean free path λ, which isn't calculated. Correlations that make electrons heavier are left out.", "The remaining notes are on the crystal's structure and ground state.", "r²SCAN puts grey tin, the reference for Sn, about 0.1 eV per atom too far below white tin, the metal (against the real difference in Mehl et al., arXiv:2010.07168). So a metal's formation energy can be about 0.1 eV too high for each Sn atom, as our fit to measured intermetallics also finds, with a wide scatter. That changes its energy above the hull only where elemental Sn is a competing phase."], "structure": {"cell": {"a": 4.786, "c": 13.26}, "sites": [["Ba", "2a", 0, 0, 0], ["Mg", "2c", 0, 0.5, 0.25], ["In", "2d", 0, 0.5, 0.75], ["Sn", "4e", 0, 0, 0.384]], "relaxed_in": "r²SCAN", "starting_structure": "a calculated one from the Alexandria database"}, "values": {"plasma_frequency_eV": 3.96, "rms_fermi_velocity_1e5_m_per_s": 7.08, "resistivity_times_mean_free_path_1e-16_ohm_m2": 23.7, "lowest_plasma_frequency_eV": 2.96, "highest_plasma_frequency_eV": 5.43, "resistivity_times_mean_free_path_along_best_axis_1e-16_ohm_m2": 13.4, "resistivity_times_mean_free_path_along_worst_axis_1e-16_ohm_m2": 38.5}, "ground_state": {"method": "r²SCAN", "program": "dft", "energy_above_hull_meV_per_atom": 21, "magnetic_order": "none"}, "notes_on_the_results": {"notes": ["The plasma frequency is 2.96 eV in the ab plane and 5.43 along c, with a root mean square of 3.96. On their own k-mesh, these sums have 0.36 states per eV and atom at the Fermi level.", "The resistivity times λ is 38.5 × 10⁻¹⁶ Ω m² in the ab plane and 13.4 along c, with a harmonic mean of 23.7."]}, "run_times": {"this_property": ["r²SCAN single point with band energies, 2 runs (5 atoms, 288 k-points): 15 s (bands at 60 k-points) and 19 s (bands at 153 k-points) on 4 vCPUs (AMD EPYC).", "r²SCAN single point with band energies, 3 runs (5 atoms, 288 k-points): from 10 s (bands at 338 k-points) to 11 s (bands at 320 k-points) on 16 vCPUs (AMD EPYC), summing to 31 s.", "BoltzTraP2, band interpolation and Boltzmann transport, 3 runs (5 atoms, 5 bands): from 6 s (60 irreducible k-points) to 7 s (153 irreducible k-points) on 4 vCPUs (AMD EPYC), summing to 19 s.", "Together these used 12 vCPU-minutes."]}}